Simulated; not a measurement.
{"formula": "Na2CuAuBr6", "space_group": "P1", "property": "electric field gradients and quadrupole couplings", "method": {"name": "r²SCAN+rVV10", "program": "dft", "known_error": "These runs use's own PAW data, which differ from the ground state's."}, "notes": ["The gradients are for atoms at rest. Vzz is the tensor's principal value of largest size. A coupling is the size of eQVzz/h, for the isotope's tabulated quadrupole moment Q (Stone, IAEA, INDC(NDS)-0833, 2021). A site's number counts its element's sites in the structure's order.", "Spin–orbit coupling is left out, which can move the gradients at and beside Au. In our tests it moved some heavy elements' by next to nothing, and Bi's in Bi₂Se₃ by over half.", "The remaining notes are on the crystal's structure and ground state.", "r²SCAN binds monovalent Cu in halides too weakly against divalent Cu and the metal, by 0.3 to 0.5 eV for each Cu atom in our tests against measurement. So it makes the real CuCl, CuBr and CuI unstable, and halides with less Cu too stable.", "r²SCAN+rVV10 puts Cu's and Ag's filled d levels too high, so such a compound's gap is typically 1 to 2 eV too narrow, and can close."], "caution": "Some of these results are doubtful; see the notes after them.", "values": {"sites": {"Na1": {"Vzz_1e21_V_per_m2": 0.37, "asymmetry": 0.15, "isotope": "23Na", "quadrupole_coupling_size_MHz": 0.923, "highest_NQR_line_MHz": 0.463}, "Na2": {"Vzz_1e21_V_per_m2": 0.58, "asymmetry": 0.82, "isotope": "23Na", "quadrupole_coupling_size_MHz": 1.46, "highest_NQR_line_MHz": 0.807}, "Cu": {"Vzz_1e21_V_per_m2": -3.86, "asymmetry": 0.66, "isotope": "63Cu", "quadrupole_coupling_size_MHz": 20.5, "highest_NQR_line_MHz": 11.0}, "Au": {"Vzz_1e21_V_per_m2": -2.71, "asymmetry": 0.81, "Vzz_axis": "at 37° to its shortest bond (to Br)", "isotope": "197Au", "quadrupole_coupling_size_MHz": 35.9, "highest_NQR_line_MHz": 19.8}, "Br1": {"Vzz_1e21_V_per_m2": 25.2, "asymmetry": 0.26, "isotope": "79Br", "quadrupole_coupling_size_MHz": 188, "highest_NQR_line_MHz": 95.3}, "Br2": {"Vzz_1e21_V_per_m2": 51.2, "asymmetry": 0.23, "isotope": "79Br", "quadrupole_coupling_size_MHz": 382, "highest_NQR_line_MHz": 193}, "Br3": {"Vzz_1e21_V_per_m2": 50.7, "asymmetry": 0.13, "isotope": "79Br", "quadrupole_coupling_size_MHz": 378, "highest_NQR_line_MHz": 190}, "Br4": {"Vzz_1e21_V_per_m2": 26.2, "asymmetry": 0.26, "isotope": "79Br", "quadrupole_coupling_size_MHz": 196, "highest_NQR_line_MHz": 98.9}, "Br5": {"Vzz_1e21_V_per_m2": 54.6, "asymmetry": 0.14, "isotope": "79Br", "quadrupole_coupling_size_MHz": 408, "highest_NQR_line_MHz": 204}, "Br6": {"Vzz_1e21_V_per_m2": 49.4, "asymmetry": 0.08, "isotope": "79Br", "quadrupole_coupling_size_MHz": 369, "highest_NQR_line_MHz": 185}}}, "structure": {"cell": {"a": 6.834, "b": 7.065, "c": 7.255, "alpha": 67.85, "beta": 62.39, "gamma": 64.6}, "sites": [["Na", "1a", 0, 0, 0], ["Na", "1a", 0.4653, 0.5086, 0.4966], ["Cu", "1a", 0.2973, 0.3195, 0.0788], ["Au", "1a", 0.7957, 0.8156, 0.5823], ["Br", "1a", 0.072, 0.4097, 0.8767], ["Br", "1a", 0.1465, 0.9369, 0.3594], ["Br", "1a", 0.4517, 0.6846, 0.8127], ["Br", "1a", 0.5246, 0.2149, 0.2808], ["Br", "1a", 0.6614, 0.0611, 0.8216], ["Br", "1a", 0.9178, 0.589, 0.3255]], "relaxed_in": "r²SCAN+rVV10", "starting_structure": "a calculated one from the Alexandria database"}, "ground_state": {"method": "r²SCAN+rVV10", "program": "dft", "energy_above_hull_meV_per_atom": 51, "magnetic_order": "none"}, "notes_on_the_results": {"notes": ["By Löwdin's projections in the DFT code, Au's d orbitals hold 9.46 electrons, and dxy + dx²−y² − (dxz + dyz)/2 − dz² is −0.02, with z along the axis of Vzz. These counts move charge from anions to cations, so they compare only between sites with like neighbours, and to about 0.03 electron. A positive imbalance makes Vzz more positive, but uneven p orbitals, which aren't counted, often outweigh it.", "The gradient at Au is less sure than the known error says. Those of linear gold(I) were 11 to 38% too small, and those of square-planar gold(III) up to 1.9 mm/s off, most of all where the measured one is near zero.", "Where the asymmetry is near 1, Vzz's sign and axis say little.", "The remaining notes are on the crystal's structure and ground state.", "The crystal's relaxation moved far from the starting structure."]}, "run_times": {"this_property": ["r²SCAN+rVV10 single point with electric field gradients (10 atoms, 150 k-points): 63 s on 4 vCPUs (Intel Xeon).", "r²SCAN+rVV10 single point (10 atoms, 150 k-points): 23 s on 16 vCPUs (AMD EPYC).", "Together these used 10 vCPU-minutes."]}}